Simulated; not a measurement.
{"formula": "Ba3SrTa2O9", "space_group": "P6_3/mmc", "property": "Bader charges", "method": {"name": "r²SCAN, with Bader's analysis of the density", "program": "our DFT code", "known_error": "In our tests on over 100 crystals, our DFT code's and VASP's mean charges of an element differed by 0.01 e in the median, and by about 0.3 e at most, in perchlorates, where our DFT code's match a calculation with all the electrons."}, "notes": ["Sites are numbered by element in the order of the structure's list, and are given only where an element's atoms differ by 0.05 e or more.", "A Bader charge is not an oxidation state: in a salt it's usually smaller, and in an alloy it also counts how the atoms share the space.", "Our own script averages the atoms' charges, and gives any maximum of the density on a bond between two like atoms of a non-metal or metalloid to those atoms.", "The values leave out spin–orbit coupling.", "The remaining notes are on the crystal's structure and ground state.", "A real form can lie above another if it is made at high pressure or temperature. DFT can also misrank two forms, as r²SCAN puts rutile above anatase, and hcp Co above bcc.", "In a wide-gap oxide of Ti, V, Nb, Ta, Mo or W, the gap in r²SCAN is typically 0 to 15% below the measured edge of absorption, by our tests."], "values": {"mean_charges_e": {"Ba": 1.61, "Sr": 1.62, "Ta": 2.9, "O": -1.36}, "charges_of_unlike_sites_e": {"O1": -1.41, "O2": -1.34}, "mean_basin_volumes_Å3": {"Ba": 25.0, "Sr": 16.3, "Ta": 9.2, "O": 15.5}}, "structure": {"cell": {"a": 6.025, "c": 15.852}, "sites": [["Ba", "2b", 0, 0, 0.25], ["Ba", "4f", "1/3", "2/3", 0.1237], ["Sr", "2a", 0, 0, 0], ["Ta", "4f", "1/3", "2/3", 0.6564], ["O", "6h", 0.5178, 0.0356, 0.25], ["O", "12k", 0.1731, 0.3462, 0.6021]], "relaxed_in": "r²SCAN", "starting_structure": "a calculated one from the Materials Project"}, "ground_state": {"method": "r²SCAN", "program": "our DFT code", "energy_above_hull_meV_per_atom": 15, "magnetic_order": "none"}, "notes_on_the_results": {"notes": ["The remaining notes are on the crystal's structure and ground state.", "The crystal lies 15 meV per atom above another structure of this formula, a measured one (COD 2020162) in space group P6_3/m."]}, "run_times": {"this_property": ["Our DFT code, r²SCAN single point with Bader charges (30 atoms, 108 k-points): 43 s on 4 vCPUs (AMD EPYC)."]}}